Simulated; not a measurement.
{"material": "amorphous SiO₂/largely crystalline HfO₂ with an oxide layer of 75% Ca and 25% Sc", "family": "dipole layers between amorphous silica and largely crystalline hafnia", "design": {"dopant": "Ca", "codopant": "Sc", "share": 25}, "added_cations_1e14_per_cm2": {"Ca": 5.44, "Sc": 1.81}, "method": "Learned potentials made this structure. NEP89 quenched the two films, and PET-MAD relaxed them, and then, with every mass set to 25 u, melted the middle of the stack at 5000 K, held it at 3200 K for 4.5 ps, cooled it to 1400 K in 9 ps and then to 100 K, and relaxed it. r²SCAN at 500 eV (PAW, Γ point, dipole correction) then relaxed it for up to 12 steps, towards 0.12 eV/Å. Atoms tagged 0 stayed where the potentials put them, and those tagged 2 moved as one body. The undoped stacks' and crystalline oxides' values were calculated beforehand in the DFT code, with the same PAW files. A threshold shift is the vacuum step of a blank, which is the same stack with a layer of HfO₂, less this stack's.", "check_against_measurements": "This method missed its check: for six elements, differences between mean shifts were 0.32 V off, where 0.25 was allowed and predicting no change gives 0.44. That supports a large change's direction, and not its size. The other quantities are unchecked. No measured shift was compared for Ca. Measured with Sc alone, in other stacks: −0.05 V for a whole film of its oxide, with fixed charge taken out (Adachi et al., ECS Transactions 11(4), 157, 2007).", "limits": "There is no silicon channel, gate metal or fixed charge, and the layer was put at the interface by hand. The potentials have no explicit long-range electrostatics. PET-MAD's energies favour large dipoles more than r²SCAN's do, so it probably exaggerates differences between layers. The slab's free faces can set its gap. The melt's height is fixed by an assumed volume for each oxide, which the added thickness mostly repeats.", "note": "This is one small glass. Its step scatters from glass to glass by 0.6 to 1.2 V, depending on the layer, so only the mean of many is a prediction. A state's shares are as the DFT code divides it among the atoms, and another division would give other shares.", "zero_of_the_shifts": "The blank only adds HfO₂ to HfO₂, which should shift nothing, yet its vacuum step lies 0.26 ± 0.05 V from that of the stack with no layer, for an unknown cause. So the zero of these shifts is unsure by about that much, and those from the blank were mostly more negative than the measured ones.", "threshold_shift_of_all_cells_V": {"mean": -0.64, "standard_error": 0.078, "cells": 128, "mean_from_the_stack_with_no_layer": -0.376}, "r2SCAN": {"vacuum_step_hafnia_less_silica_eV": -0.588, "slab_gap_eV": 3.774, "highest_filled_state_shares": {"O": 0.94, "Si": 0.0, "Hf": 0.06, "Ca": 0.0, "Sc": 0.0}, "lowest_empty_state_shares": {"O": 0.47, "Si": 0.0, "Hf": 0.53, "Ca": 0.0, "Sc": 0.0}, "threshold_shift_V": -1.087, "largest_force_left_eV_per_angstrom": 0.144, "dopants": {"Ca": {"effective_coordination_number": 4.96, "oxygen_bond_angstrom": 2.345, "share_of_its_oxygens_on_Si": 0.58, "share_of_its_oxygens_on_Hf": 0.58}, "Sc": {"effective_coordination_number": 5.14, "oxygen_bond_angstrom": 2.131, "share_of_its_oxygens_on_Si": 0.6, "share_of_its_oxygens_on_Hf": 0.7}}, "Si_O_Si_bridges": 39, "oxygens_on_one_Si": 18, "O_O_bonds": 0}, "structure_from_the_learned_potentials": {"cell_angstrom": [10.5, 10.5, 29.0], "elements": "O O O Si O O O Si Si Si O O O O Si O O O O O O O O O O Si Si O O O Si Si O Si O O Si O O O Si Si Si O Si O O Si O O O O O O O O Si O Si O O Si Si O Si O Si Si O Si O O O Hf O O Hf O O Hf O O O Hf O O Hf Hf Hf O O Hf Hf O O O Hf Hf O O O O O O O Hf O Hf Hf Hf O O O O O O O Hf O O Hf O O Hf O Hf O O O Hf Hf O Hf O O O O O O O O Hf Hf O Ca Ca O O O O O Ca Ca Sc O O Ca O O Ca Sc", "tags": "10011101101011011000001010011010111000100000101001110010001011000011011122122111111212222111221121222212211112121222111122112111111121211222212111111111111111111", "positions_angstrom": [[8.974, 6.908, 14.096], [8.244, 7.063, 5.337], [1.873, 1.411, 7.156], [2.087, 3.458, 11.38], [5.446, 0.117, 14.515], [2.299, 6.253, 10.347], [1.326, 9.439, 7.426], [6.542, 5.154, 10.729], [10.221, 2.891, 9.706], [7.905, 9.722, 8.633], [9.74, 3.048, 13.071], [9.821, 8.393, 6.616], [7.462, 8.615, 12.634], [10.377, 0.355, 12.942], [4.308, 3.884, 6.546], [9.88, 1.758, 10.791], [5.95, 3.668, 10.148], [9.495, 9.501, 8.962], [7.973, 9.884, 5.422], [5.726, 4.216, 5.822], [7.394, 2.097, 5.69], [3.8, 10.243, 7.651], [7.759, 6.238, 18.047], [7.485, 3.846, 7.739], [7.357, 5.85, 9.494], [7.238, 3.66, 6.126], [0.405, 1.994, 6.906], [1.596, 2.119, 12.14], [7.392, 4.879, 12.07], [1.698, 5.361, 7.892], [6.731, 9.813, 11.791], [2.68, 9.256, 8.273], [1.165, 3.563, 10.055], [4.386, 9.657, 13.707], [7.57, 1.412, 15.119], [7.784, 0.582, 7.752], [1.443, 4.853, 6.362], [3.001, 4.612, 5.851], [6.925, 4.216, 16.022], [8.394, 4.509, 5.348], [8.338, 4.94, 8.597], [3.43, 1.327, 7.546], [1.965, 6.646, 8.832], [0.536, 7.417, 8.889], [6.402, 1.363, 13.973], [4.382, 4.26, 8.15], [9.228, 4.146, 9.67], [0.031, 8.687, 8.018], [7.431, 8.528, 7.594], [2.562, 9.482, 9.871], [5.103, 9.48, 12.131], [6.96, 0.77, 12.503], [0.649, 3.451, 6.269], [0.347, 5.81, 5.559], [7.104, 9.75, 10.152], [4.195, 2.248, 6.459], [9.213, 5.822, 5.874], [9.158, 5.789, 7.501], [1.858, 2.661, 16.317], [9.852, 1.128, 6.026], [3.627, 3.481, 10.881], [10.438, 1.839, 12.338], [8.248, 0.815, 6.198], [3.086, 7.684, 8.213], [8.273, 8.459, 6.179], [10.147, 2.132, 8.301], [1.505, 6.21, 11.871], [4.497, 3.318, 9.495], [3.798, 1.894, 9.018], [7.788, 8.008, 14.127], [10.448, 5.942, 11.898], [5.254, 6.04, 11.117], [9.268, 1.081, 21.387], [5.345, 9.917, 22.088], [2.705, 5.64, 19.22], [4.071, 2.775, 23.285], [5.544, 6.238, 21.775], [8.088, 9.247, 15.137], [9.583, 7.979, 20.942], [4.374, 4.431, 19.049], [2.274, 1.413, 17.412], [1.403, 3.967, 17.193], [8.774, 0.968, 17.354], [2.964, 7.8, 23.032], [4.452, 2.922, 17.498], [1.176, 4.451, 21.592], [5.438, 2.705, 21.745], [7.898, 1.038, 22.923], [0.507, 6.447, 21.575], [5.913, 0.676, 17.892], [2.887, 2.974, 19.443], [4.048, 1.296, 18.746], [2.724, 4.454, 22.894], [3.525, 9.755, 23.48], [8.979, 3.81, 21.114], [7.464, 6.672, 20.716], [0.106, 2.649, 21.852], [0.282, 1.028, 17.993], [6.144, 8.186, 22.577], [6.993, 6.025, 23.272], [3.93, 4.358, 21.249], [6.459, 4.423, 21.368], [0.334, 2.012, 16.021], [8.858, 9.559, 22.885], [1.27, 8.396, 22.122], [8.392, 6.028, 16.045], [5.571, 2.74, 13.96], [7.155, 10.086, 16.847], [8.395, 5.024, 19.529], [8.119, 7.66, 22.446], [5.929, 8.402, 17.231], [9.267, 2.708, 23.404], [2.093, 7.564, 12.505], [1.593, 2.784, 23.457], [1.695, 6.209, 23.336], [1.248, 0.792, 21.916], [3.491, 9.85, 19.02], [6.71, 7.835, 19.064], [10.283, 5.595, 19.659], [4.845, 5.37, 17.262], [10.356, 9.888, 21.323], [3.998, 7.828, 21.373], [1.321, 7.836, 19.371], [4.914, 3.8, 15.798], [6.282, 0.095, 23.663], [4.866, 6.983, 16.032], [6.157, 9.239, 20.246], [0.28, 2.412, 19.55], [8.349, 3.52, 18.291], [3.258, 7.868, 19.086], [1.32, 4.191, 19.111], [3.22, 7.673, 17.05], [8.03, 4.351, 22.77], [6.763, 7.059, 15.021], [6.561, 0.976, 21.358], [0.468, 9.661, 16.817], [5.481, 2.681, 19.702], [6.792, 2.79, 23.253], [9.423, 6.084, 22.782], [3.948, 0.978, 21.409], [4.149, 6.066, 23.294], [10.268, 8.324, 18.163], [2.824, 1.174, 23.056], [8.259, 8.99, 18.203], [9.722, 0.31, 15.016], [4.012, 7.819, 10.863], [2.983, 2.981, 15.249], [4.295, 8.276, 14.527], [2.874, 10.14, 13.62], [9.305, 4.515, 15.236], [10.428, 10.141, 19.37], [2.065, 8.558, 15.325], [1.581, 9.843, 11.851], [8.443, 2.987, 16.282], [10.005, 6.984, 16.759], [5.15, 6.491, 19.589], [4.677, 4.554, 12.771], [4.436, 5.452, 14.745], [2.177, 4.759, 12.386], [7.553, 1.583, 19.354], [9.149, 4.971, 13.073]]}, "structure_after_r2SCAN": {"cell_angstrom": [10.5, 10.5, 29.0], "elements": "O O O Si O O O Si Si Si O O O O Si O O O O O O O O O O Si Si O O O Si Si O Si O O Si O O O Si Si Si O Si O O Si O O O O O O O O Si O Si O O Si Si O Si O Si Si O Si O O O Hf O O Hf O O Hf O O O Hf O O Hf Hf Hf O O Hf Hf O O O Hf Hf O O O O O O O Hf O Hf Hf Hf O O O O O O O Hf O O Hf O O Hf O Hf O O O Hf Hf O Hf O O O O O O O O Hf Hf O Ca Ca O O O O O Ca Ca Sc O O Ca O O Ca Sc", "tags": "10011101101011011000001010011010111000100000101001110010001011000011011122122111111212222111221121222212211112121222111122112111111121211222212111111111111111111", "positions_angstrom": [[9.531, 7.126, 13.743], [8.244, 7.063, 5.337], [1.873, 1.411, 7.156], [2.056, 3.427, 11.329], [5.636, 0.357, 14.29], [2.355, 6.256, 10.335], [1.326, 9.439, 7.426], [6.541, 5.101, 10.753], [10.212, 2.93, 9.676], [7.905, 9.722, 8.633], [9.66, 2.901, 13.292], [9.821, 8.393, 6.616], [7.7, 8.698, 12.437], [10.37, 0.286, 12.742], [4.308, 3.884, 6.546], [9.742, 1.928, 10.824], [5.952, 3.617, 10.153], [9.495, 9.501, 8.962], [7.973, 9.884, 5.422], [5.726, 4.216, 5.822], [7.394, 2.097, 5.69], [3.8, 10.243, 7.651], [8.778, 6.709, 17.679], [7.485, 3.846, 7.739], [7.298, 5.81, 9.471], [7.238, 3.66, 6.126], [0.405, 1.994, 6.906], [1.497, 2.148, 12.133], [7.554, 4.878, 11.968], [1.698, 5.361, 7.892], [6.9, 9.898, 11.681], [2.68, 9.256, 8.273], [1.202, 3.507, 9.97], [4.61, 9.813, 13.556], [7.88, 1.488, 14.971], [7.784, 0.582, 7.752], [1.443, 4.853, 6.362], [3.001, 4.612, 5.851], [7.919, 4.5, 15.259], [8.394, 4.509, 5.348], [8.338, 4.94, 8.597], [3.43, 1.327, 7.546], [1.965, 6.646, 8.832], [0.536, 7.417, 8.889], [6.756, 1.48, 13.783], [4.382, 4.26, 8.15], [9.29, 4.217, 9.634], [0.031, 8.687, 8.018], [7.431, 8.528, 7.594], [2.574, 9.471, 9.871], [5.283, 9.626, 11.985], [7.253, 0.84, 12.332], [0.649, 3.451, 6.269], [0.347, 5.81, 5.559], [7.113, 9.79, 10.056], [4.195, 2.248, 6.459], [9.213, 5.822, 5.874], [9.158, 5.789, 7.501], [2.638, 2.904, 15.855], [9.852, 1.128, 6.026], [3.603, 3.434, 10.874], [10.347, 1.823, 12.327], [8.248, 0.815, 6.198], [3.086, 7.684, 8.213], [8.273, 8.459, 6.179], [10.147, 2.132, 8.301], [1.506, 6.173, 11.807], [4.5, 3.31, 9.498], [3.798, 1.894, 9.018], [8.315, 8.203, 13.863], [10.475, 5.817, 11.641], [5.241, 5.928, 11.209], [10.084, 1.412, 20.958], [6.161, 10.248, 21.659], [3.51, 5.896, 18.759], [4.887, 3.106, 22.857], [6.36, 6.569, 21.347], [8.723, 9.445, 14.813], [10.371, 8.315, 20.461], [5.188, 4.741, 18.645], [3.083, 1.692, 16.97], [2.202, 4.214, 16.741], [9.612, 1.269, 16.882], [3.78, 8.131, 22.603], [5.204, 3.243, 17.053], [1.992, 4.782, 21.164], [6.254, 3.036, 21.316], [8.714, 1.369, 22.495], [1.323, 6.778, 21.146], [6.663, 0.999, 17.61], [3.681, 3.266, 19.034], [4.807, 1.601, 18.359], [3.54, 4.785, 22.466], [4.341, 10.086, 23.052], [9.79, 4.131, 20.67], [8.268, 6.995, 20.286], [0.922, 2.98, 21.424], [1.123, 1.259, 17.593], [6.96, 8.517, 22.148], [7.809, 6.356, 22.844], [4.747, 4.689, 20.821], [7.275, 4.754, 20.94], [1.126, 2.207, 15.586], [9.674, 9.89, 22.457], [2.086, 8.726, 21.694], [9.322, 6.318, 15.709], [6.122, 2.937, 13.676], [7.832, 10.425, 16.486], [9.175, 5.31, 19.086], [8.935, 7.99, 22.018], [6.604, 8.755, 16.883], [10.083, 3.039, 22.976], [2.091, 7.479, 12.542], [2.409, 3.115, 23.029], [2.511, 6.54, 22.908], [2.064, 1.123, 21.488], [4.193, 10.169, 18.649], [7.482, 8.163, 18.653], [11.072, 5.892, 19.196], [6.03, 5.634, 16.937], [11.172, 10.219, 20.895], [4.814, 8.159, 20.945], [2.089, 8.064, 19.124], [5.906, 4.115, 15.458], [7.098, 0.426, 23.234], [5.56, 7.247, 15.758], [6.946, 9.556, 19.834], [1.08, 2.687, 19.101], [9.138, 3.913, 17.733], [4.022, 8.188, 18.787], [2.114, 4.474, 18.657], [3.932, 7.811, 16.811], [8.846, 4.682, 22.342], [7.422, 7.248, 14.832], [7.378, 1.308, 20.93], [1.275, 9.817, 16.611], [6.303, 3.035, 19.273], [7.608, 3.121, 22.825], [10.239, 6.415, 22.354], [4.764, 1.31, 20.981], [4.965, 6.397, 22.866], [10.942, 8.504, 17.971], [3.64, 1.505, 22.627], [9.01, 9.351, 17.817], [10.612, 0.219, 14.908], [4.1, 7.766, 11.04], [3.686, 3.243, 14.718], [4.725, 8.364, 14.231], [3.049, 10.131, 13.471], [10.328, 4.854, 14.94], [11.182, 10.4, 18.966], [2.425, 8.156, 15.176], [1.621, 9.794, 11.812], [9.395, 3.164, 15.649], [10.976, 7.341, 16.304], [5.941, 6.808, 19.193], [4.443, 4.376, 12.874], [5.041, 5.662, 14.564], [2.125, 4.718, 12.348], [8.394, 1.942, 18.914], [9.248, 4.976, 12.961]]}, "run_times": ["melt and quench of 2 cells with the learned potential PET-MAD, 64 runs (161 atoms): 2,062 to 7,058 s each on 4 vCPUs (AMD EPYC, Intel Xeon).", "r²SCAN relaxation, 128 runs (161 atoms): 92 to 856 s each on 16 vCPUs (AMD EPYC, Intel Xeon).", "HSE06 single point, 4 runs (161 atoms): 427 to 442 s each on 16 vCPUs (AMD EPYC)."]}